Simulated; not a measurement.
{"formula": "Na3Sb", "space_group": "P6_3/mmc", "property": "relaxed structure and ground state", "method": {"name": "PBE", "program": "dft", "in_general": "The crystal is relaxed with density functional theory in a plane-wave PAW code, using PBE, a GGA functional, with spin. DFT starts from a learned potential's guess (PET-MAD or PET-OMat) where that lies near the starting structure, and from the starting structure too where the guess goes far. A few collinear magnetic orders are tried wherever a moment survives, and the relaxation keeps the starting symmetry unless such an order lowers it. All this is at 0 K, for perfectly ordered crystals, without zero-point energy, spin–orbit coupling, a Hubbard U or long-range dispersion forces."}, "structure": {"cell": {"a": 5.37, "c": 9.552}, "sites": [["Na", "2b", 0, 0, 0.25], ["Na", "4f", "1/3", "2/3", 0.5825], ["Sb", "2c", "1/3", "2/3", 0.25]], "relaxed_in": "PBE", "starting_structure": "a measured one from the Crystallography Open Database", "before_relaxation": {"space_group": "P6_3/mmc", "cell": {"a": 5.355, "c": 9.496}, "sites": [["Na", "2b", 0, 0, 0.25], ["Na", "4f", "1/3", "2/3", 0.583], ["Sb", "2c", "1/3", "2/3", 0.25]]}}, "values": {"volume_Å3_per_atom": 29.82, "density_g_per_cm3": 2.66, "formation_energy_eV_per_atom": -0.443, "band_gap_eV": 0.39, "least_direct_gap_eV": 0.39, "magnetic_order": "none"}, "measured": ["Measured at an unlisted temperature: a = 5.355 Å and c = 9.496 Å (Zeitschrift für Physikalische Chemie, Abteilung B: Chemie der Elementarprozesse, Aufbau der Materie 37, 323, 1937; COD 1010292). Cells that old were often given in kX units, and so may be 0.2% too short. The relaxed volume is 1.1% larger. In the measured cell, the relaxed fractional coordinates put every atom within 0.01 Å of its measured place."], "notes_on_the_results": {"notes": ["Relaxed Na₃Sb: space group P6_3/mmc, 8 atoms in the primitive cell, 29.82 Å³ per atom, 2.66 g/cm³", "Neighbours: Na1 has 3 Sb at 3.10 Å and 6 Na at 3.49 Å. Na2 has 4 Sb (1 at 3.18 and 3 at 3.49 Å) and 7 Na (1 at 3.20, 3 at 3.48 and 3 at 3.49 Å). Sb has 11 Na (3 at 3.10, 2 at 3.18 and 6 at 3.49 Å).", "Formation energy: −0.443 eV per atom, from bcc Na (space group Im-3m) and rhombohedral Sb (space group R-3m).", "Magnetism: no moments survive from a start with parallel spins.", "Band gap (PBE): 0.39 eV, direct, at Γ."]}, "run_times": {"this_calculation": ["PBE single point, 4 runs (8 atoms): from 4 s (75 k-points, light settings) to 7 s (75 k-points, spin-polarised) on 4 vCPUs (Intel Xeon), summing to 21 s.", "PBE relaxation (8 atoms, 108 k-points, 6 steps): 8 s on 4 vCPUs (Intel Xeon).", "PBE single point with band energies, 2 runs (8 atoms, 144 k-points): 6 s (bands at 3 k-points) and 7 s (bands at 64 k-points) on 4 vCPUs (Intel Xeon).", "Together these used 2.8 vCPU-minutes."]}}